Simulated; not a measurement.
{"formula": "Mg3GaSn2", "space_group": "Cmmm", "property": "relaxed structure and formation energy", "method": {"name": "r²SCAN", "program": "dft", "known_error": "On alloys and other crystals with few anions or none in our tests, it missed measured formation enthalpies by 0.05 eV per atom and volumes by 1.5% on average. Its competing phases and elements may have used any of our builds. Put on one zero, their energies agreed within 0.13 meV per atom in nine of ten, but about one magnetic run in fifty ended in another state."}, "notes": ["A learned potential took the relaxation's first steps, and DFT finished it. No distortion of lower symmetry was looked for, except any that an order of spins or orbitals brings, so the crystal may be unstable against one.", "The values with spin–orbit coupling rest on a further run, with no atom moved. All the others leave it out.", "The hull is built from a list of measured and predicted phases of these elements, in the same method. Most of those were relaxed by a learned potential and then loosely by DFT, which in a few left the potential's cell as it was.", "The states at the Fermi level are averaged over about 0.1 eV.", "A label such as Mg1 counts that element's sites, in the structure's order.", "The formation energy is relative to hcp Mg, α-Ga and grey Sn.", "Our list of phases has no other structure of this formula, so none was compared.", "r²SCAN puts grey tin, the reference for Sn, about 0.1 eV per atom too far below white tin, the metal (against the real difference in Mehl et al., arXiv:2010.07168). So a metal's formation energy can be about 0.1 eV too high for each Sn atom, as our fit to measured intermetallics also finds, with a wide scatter. That changes its energy above the hull only where elemental Sn is a competing phase."], "structure": {"cell": {"a": 4.269, "b": 14.299, "c": 4.298}, "sites": [["Mg", "2a", 0, 0, 0], ["Mg", "4j", 0, 0.1645, 0.5], ["Ga", "2c", 0.5, 0, 0.5], ["Sn", "4i", 0, 0.3422, 0]], "relaxed_in": "r²SCAN", "before_relaxation": {"source": "a calculated one from the Alexandria database", "space_group": "C2/m", "cell": {"a": 14.198, "b": 4.384, "c": 4.356, "beta": 92.08}, "sites": [["Mg", "2a", 0, 0, 0], ["Mg", "4i", 0.1644, 0, 0.5143], ["Ga", "2d", 0, 0.5, 0.5], ["Sn", "4i", 0.3411, 0, 0.9825]]}}, "values": {"formation_energy_eV_per_atom": -0.082, "energy_above_hull_meV_per_atom": 119, "cohesive_energy_eV_per_atom": 2.5, "band_gap_eV": 0.0, "states_at_fermi_level_per_eV_per_atom": 0.33, "unenhanced_sommerfeld_coefficient_mJ_per_K2_per_mol_of_atoms": 0.79, "density_g_per_cm3": 4.81, "volume_Å3_per_atom": 21.86, "magnetic_order": "none", "formation_energy_with_spin_orbit_eV_per_atom": -0.082, "band_gap_with_spin_orbit_eV": 0.0, "states_at_fermi_level_with_spin_orbit_per_eV_per_atom": 0.34, "dimensions_of_bonding": 3, "is_polar": false, "nearest_neighbours_Å": {"Mg–Ga": 3.03, "Mg–Sn": 3.03}, "neighbours": {"Mg1": "4 Ga at 3.03 Å, 4 Sn at 3.11 Å and 4 Mg at 3.19 Å [cuboctahedron]", "Mg2": "6 Sn (4 at 3.03 and 2 at 3.33 Å), 2 Ga at 3.18 Å and 4 Mg (2 at 3.19 and 2 at 3.25 Å)", "Ga": "8 Mg (4 at 3.03 and 4 at 3.18 Å) and 4 Sn at 3.12 Å [cuboctahedron]", "Sn": "8 Mg (4 at 3.03, 2 at 3.11 and 2 at 3.33 Å), 2 Ga at 3.12 Å and 2 Sn at 3.39 Å [cuboctahedron]"}, "lowest_mixture_of_other_formulas": [{"formula": "Mg2Sn", "space_group": "Fm-3m", "share_of_atoms": 0.65, "formation_energy_eV_per_atom": -0.26, "structure_is_from": "the Materials Project"}, {"formula": "Mg2Ga5", "space_group": "I4/mmm", "share_of_atoms": 0.233, "formation_energy_eV_per_atom": -0.137, "structure_is_from": "the Materials Project"}, {"formula": "Sn", "share_of_atoms": 0.117}], "energy_above_that_mixture_meV_per_atom": 119}, "notes_on_the_results": {"notes": ["The crystal's relaxation began in space group C2/m with 6 atoms in the primitive cell, and ended within 0.03 Å of the higher symmetry of space group Cmmm.", "No moments survive from a start with parallel spins."]}, "run_times": {"relaxation_and_ground_state": ["The learned potential PET-MAD, first guess at the structure, which DFT may not use (6 atoms): 12 s on 4 vCPUs (AMD EPYC).", "r²SCAN single point, 3 runs (6 atoms): from 10 s (72 k-points, spin-polarised) to 17 s (256 k-points, spin-polarised, light settings) on 4 vCPUs (AMD EPYC), summing to 38 s.", "r²SCAN relaxation, 3 runs (6 atoms): from 10 s (288 k-points, 4 steps) to 21 s (672 k-points, 6 steps) on 16 vCPUs (AMD EPYC), summing to 43 s.", "r²SCAN single point with band energies (6 atoms, 324 k-points, bands at 436 k-points): 15 s on 16 vCPUs (AMD EPYC).", "r²SCAN single point with density of states (6 atoms, 189 k-points, 1,512-point k-mesh for the density of states): 7 s on 16 vCPUs (AMD EPYC).", "r²SCAN+SOC single point with density of states (6 atoms, 189 k-points, 1,512-point k-mesh for the density of states): 33 s on 16 vCPUs (AMD EPYC).", "Together these used 29 vCPU-minutes."]}}